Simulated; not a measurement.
{"formula": "LiLuCu2F8", "space_group": "I422", "property": "effective masses", "method": {"name": "r²SCAN without spin–orbit coupling or phonons, as the bare bands' conductivity masses, averaged over each edge's carriers at 300 K", "program": "The DFT code and BoltzTraP2 26.3.1"}, "notes": ["A carrier's mass is the harmonic mean over directions.", "The distance to the next band is the least at one k-point, among the states within 0.1 eV of the edge.", "Spin–orbit coupling on its heavy atoms can change the masses markedly.", "r²SCAN puts lutetium's filled 4f level too high, so it may form the valence top here or mix into it, where a real crystal's doesn't.", "The moments are held in their order, which a real crystal may have lost at 300 K. Another order, even of nearly the same energy, can halve or double a heavy mass.", "Values are capped at 50 mₑ. A heavier mass is only rough, and the interpolation's noise can make it far too light.", "The remaining notes are on the crystal's structure and ground state.", "r²SCAN can choose the wrong magnetic order, or give one to a crystal that really has none."], "caution": "Some of these results are doubtful; see the notes after them.", "structure": {"cell": {"a": 5.201, "c": 10.118}, "sites": [["Li", "2a", 0, 0, 0], ["Lu", "2b", 0, 0, 0.5], ["Cu", "4d", 0, 0.5, 0.25], ["F", "16k", 0.1804, 0.3112, 0.6195]], "relaxed_in": "r²SCAN", "starting_structure": "a calculated one, made by putting other elements into a structure from the Materials Project or the Crystallography Open Database and relaxing it with the learned potential PET-OMat"}, "values": {"electron_mass_mₑ": "over 50", "electron_masses_by_direction_mₑ": {"in the ab plane": "over 50", "along c": "over 50"}, "electron_density_of_states_mass_mₑ": 43, "effective_density_of_conduction_states_at_300_K_per_cm3": 7.1e+21, "distance_to_the_next_conduction_band_of_its_spin_eV": 0.0, "hole_mass_mₑ": 26, "hole_masses_by_direction_mₑ": {"in the ab plane": 18, "along c": "over 50"}, "hole_density_of_states_mass_mₑ": 15, "effective_density_of_valence_states_at_300_K_per_cm3": 1.5e+21, "distance_to_the_next_valence_band_of_its_spin_eV": 0.0}, "ground_state": {"method": "r²SCAN", "program": "dft", "energy_above_hull_meV_per_atom": 31, "magnetic_order": "antiferromagnetic"}, "notes_on_the_results": {"notes": ["Electrons: 150 mₑ in the ab plane and 93 along c, with a harmonic mean of 130. Their density-of-states mass, with all bands and valleys, is 43.1 mₑ. Two bands of one spin meet at the edge, to within 5 meV.", "Holes: 17.8 mₑ in the ab plane and 1200 along c, with a harmonic mean of 26.4. Their density-of-states mass, with all bands and valleys, is 15.0 mₑ. At the edge's own wavevector, the next band of its spin lies 0.11 eV lower. Among the states within 0.1 eV of the edge, that vertical distance falls to zero.", "The gap of these bands, 2.22 eV, is well under HSE06's, 5.53, but HSE06 can overstate the gaps of such compounds, so either may be the nearer.", "The magnetic cell is twice as large as the crystal's primitive cell. That folds the bands, so the next band can be the same one, brought from another wavevector.", "The remaining notes are on the crystal's structure and ground state.", "Without a U, the gap in r²SCAN of a compound with moments on an open d shell can be several times too narrow."], "on_the_method": {"known_error": "We have no test on magnets or on bands as narrow as its electrons' and holes', whose masses depend strongly on the functional, and whose real carriers often hop as small polarons."}}, "run_times": {"this_property": ["r²SCAN single point with band energies, 7 runs (24 atoms, 144 k-points, spin-polarised): from 22 s (bands at 1 k-point) to 1.7 min (bands at 160 k-points) on 16 vCPUs, summing to 6.3 min.", "BoltzTraP2, band interpolation and Boltzmann transport (24 atoms, 12 bands, 34 irreducible k-points): 4 s on 4 vCPUs (AMD EPYC).", "Together these used 1.7 vCPU-hours."]}}